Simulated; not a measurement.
{"formula": "La2Pd2Sb", "space_group": "P4/mbm", "property": "optical response and colour of a metal", "method": {"name": "r²SCAN", "program": "dft", "known_error": "In our tests on 21 metals, its reflectance near 633 nm missed the measured one by 4 percentage points in the median, but by 19 to 28 in copper, TiN and AuAl₂, and in an earlier test by 38 in VN."}, "notes": ["The spectrum is that of independent particles, without local fields or spin–orbit coupling. The free electrons' damping isn't calculated, but taken as 0.1 eV. The transitions between bands are smeared by 0.1 eV, and their lifetimes, which would smooth peaks and dips, are left out.", "A reflectance is a flat surface's at normal incidence, and the colour is that of its mirror reflection in daylight. They and ε are means over polarisations. The film is free-standing and has that mean ε, and the sunlight is AM1.5G. The sphere is far smaller than the wavelength, and a value for a range is a mean over photon energy. The dip is the lowest clear local minimum from 390 to 750 nm, and its place is only rough.", "r²SCAN misplaces the f levels of La, so the transitions from or to them are unreliable.", "The lowest plasmon is taken as the first energy at which ε₁ rises through zero with an ε₂ under 2, or under 5 if that zero is sharp. The strongest peak of energy loss can lie far higher. Over 8 eV ε₁ often grazes zero, so the plasmon can be many eV wide, and another zero could have counted. Its energy hasn't been tested against measurement."], "values": {"unscreened_plasma_energy_of_free_electrons_eV": 3.15, "least_unscreened_plasma_energy_over_polarisations_eV": 2.67, "polarisation_of_plasmon_and_onset": "across c", "lowest_plasmon_eV": 11.59, "interband_onset_eV": null, "reflectance_percent": {"450 nm": 43, "550 nm": 43, "633 nm": 50, "650 nm": 50}, "permittivity_at_633_nm": {"ε1": 0.54, "ε2": 16}, "dip_in_reflectance": {"wavelength_nm": 510, "reflectance_percent": 40}, "interband_ε2": {"0.5 eV": 41, "0.75 eV": 25, "1 eV": 22, "1.25 eV": 28, "1.5 eV": 24, "2 eV": 16, "3 eV": 14, "5 eV": 8.4}, "colour_CIELAB": {"L*": 72, "a*": 7, "b*": 1, "C*": 7}, "sunlight_absorbed_by_an_opaque_piece_percent": 49, "daylight_through_a_10_nm_film_percent": 34, "width_of_hyperbolic_range_eV": 0.0, "absorption_of_a_small_sphere_in_water_um2_per_um3": {"400 to 700 nm": 16, "700 to 1350 nm": 5.5}, "mean_interband_ε2_from_800_to_2500_nm": 27}, "structure": {"cell": {"a": 7.718, "c": 4.154}, "sites": [["La", "4g", 0.1824, 0.6824, 0], ["Pd", "4h", 0.3752, 0.8752, 0.5], ["Sb", "2b", 0, 0, 0.5]], "relaxed_in": "r²SCAN", "starting_structure": "a calculated one from the Alexandria database"}, "ground_state": {"method": "r²SCAN", "program": "dft", "energy_above_hull_meV_per_atom": 78, "magnetic_order": "none"}, "notes_on_the_results": {"notes": ["The free electrons' plasma energy is 3.15 eV (3.4 across c and 2.7 along c). The plasmon is given for light polarised across c, where the crystal conducts best. That polarisation's ε₁ first rises through zero at 0.92 eV, but with an ε₂ of 29 that is too damped to count as a plasmon. The lowest zero that is sharp, or has little loss, is the plasmon at 11.59 eV.", "Up to 8 eV, the mean ε₂ of the transitions between bands has local peaks of 30 at 1.3 eV and 15 at 2.9 eV. For light polarised across c, the ε₂ of the transitions between bands is already over 1 at 0.3 eV, the lowest energy that is looked at, so no onset is given. A clear window, in which it stays under 1 just above the plasmon, is looked for only where the plasmon lies under 5 eV.", "At 633 nm, by axis, ε is −0.33 + 16i across c and 2.3 + 17i along c.", "The absorption of a small sphere of it in water has no strong, clear peak between 0.5 and 5 eV, but rises to 62 μm² per μm³ by 5 eV. The sphere's plasmon needs ε₁ near −3.5 and a small ε₂.", "From 1.36 eV to 2.08 eV, ε₁ is negative for one polarisation and positive for another, and that is the widest of several such stretches. But to count as hyperbolic it has to be larger in size than ε₂ in both, and no such range is 0.05 eV wide. Within that stretch it comes nearest at 1.48 eV, where ε is −3.8 + 24i across c and 4.5 + 27i along c."]}, "run_times": {"this_property": ["r²SCAN single point with independent-particle optics (10 atoms, 224 k-points, 112-point k-mesh for the optics, 212 bands, k·p interpolation between the k-points): 2.0 min on 4 vCPUs (AMD EPYC)."]}}